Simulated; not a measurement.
{"formula": "CoPt2O6", "space_group": "P-31m", "property": "lattice thermal conductivity", "of": {"temperature_K": 300}, "method": {"name": "the phonons' Boltzmann equation with three-phonon, four-phonon and isotope scattering but none by electrons or spins, and wave-like tunnelling between branches, on forces from r²SCAN+U", "program": "The DFT code, phono3py 4.13 and FourPhonon 1.3, with our own scripts for the force constants", "known_error": "In our test on six metals, against the lattice's part in published calculations that have the electrons' scattering, three came within 15% and three were about 2 to 4 times too high, and four carbides and nitrides that we checked for their high values were 4 to 9 times too high."}, "notes": ["The conductivity is a mean over directions, for the perfect lattice as it is at 0 K, whether or not that survives to this temperature.", "The force constants were fitted to the forces in 100 randomly displaced supercells, without the long-range forces of Born charges, which need a gap.", "The forces are those of the ferromagnetic state that was calculated, at 0 K. Heat that the spins carry is left out, and so is their scattering of phonons. That scattering would lower the lattice's part, above all where the spins are disordered.", "The strongest bonds set the cubic forces' share, which says little of a loosely held atom.", "The carriers' medians are weighted by the heat that each mode carries, and that of the free path needn't be the product of the other two. These medians follow whichever modes still carry the heat, so more scattering can raise them.", "The carriers' speed along a direction is only its part that way, and the figures that name no direction are of the mean.", "Branches are counted from the lowest at each wavevector.", "The phonons' mesh has 1,053 wavevectors, and a listed mode's share of the heat is that of all its equivalent wavevectors together. The modes nearest Γ also stand for the longer waves that the mesh misses, so their shares, and those of the lowest frequencies, depend on the mesh.", "Tunnelling between branches is in the conductivity, and is left out of the shares of the heat and of the medians.", "The grains' walls are taken to scatter every phonon. The values by axis within one grain include tunnelling.", "The crystal is taken as perfectly ordered, and any mixing of its elements on one kind of site, as in a solid solution, would usually lower the conductivity, and greatly if their masses differ widely.", "The heat capacity and the diffusivity too are the vibrations' alone.", "The supercells' electrons are smeared by 0.2 eV, which weakens any anomaly that comes from the Fermi surface.", "Wavevectors q are in the reciprocal axes of the conventional cell.", "The values leave out spin–orbit coupling.", "The remaining notes are on the crystal's structure and ground state.", "r²SCAN+U can choose the wrong magnetic order, or give one to a crystal that really has none."], "caution": "Some of these results are doubtful; see the notes after them.", "structure": {"cell": {"a": 5.16, "c": 4.184}, "sites": [["Co", "1a", 0, 0, 0], ["Pt", "2d", "1/3", "2/3", 0.5], ["O", "6k", 0.3447, 0, 0.2519]], "relaxed_in": "r²SCAN+U (U = 2.3 eV on Co)", "starting_structure": "a calculated one from the Alexandria database"}, "values": {"conductivity_W_per_m_K": 21, "conductivity_by_axis_W_per_m_K": {"a": 26, "b": 26, "c": 9.5}, "isotopically_pure_conductivity_W_per_m_K": 21, "conductivity_in_100_nm_grains_W_per_m_K": 12, "conductivity_by_axis_within_one_100_nm_grain_W_per_m_K": {"a": 16, "b": 16, "c": 5.6}, "frequency_below_which_heat_is_carried_in_100_nm_grains_cm-1": {"50%": 108, "90%": 216}, "percent_of_heat_by_the_lowest_three_branches_in_100_nm_grains": 66, "lattice_thermal_diffusivity_mm2_per_s": 7.2, "isochoric_heat_capacity_MJ_per_m3_K": 2.86, "heat_carriers": {"median_free_path_nm": 54, "median_speed_km_per_s": 2.5, "median_lifetime_ps": 23, "percent_of_heat_capacity_that_carries_half_the_heat": 3.2}, "heat_carriers_along_the_best_direction": {"median_speed_km_per_s": 2.0, "median_lifetime_ps": 23, "percent_of_heat_capacity_that_carries_half_the_heat": 2.0}, "heat_carriers_along_the_worst_direction": {"median_speed_km_per_s": 1.4, "median_lifetime_ps": 23, "percent_of_heat_capacity_that_carries_half_the_heat": 0.88}, "frequency_below_which_heat_is_carried_cm-1": {"50%": 90, "90%": 181}, "percent_of_heat_by_frequency_cm-1": {"0 to 50": 19, "50 to 75": 17, "75 to 100": 21, "100 to 125": 12, "125 to 150": 12, "150 to 175": 8, "175 to 200": 3, "200 to 225": 2, "225 to 250": 1, "over 250": 5}, "percent_of_heat_by_branch": {"1": 17, "2": 29, "3": 29, "4": 11, "5": 3, "6": 2, "7 to 27": 9}, "modes_that_carry_the_most_heat": [{"branch": 3, "at": "q = (1/9, 0, 0)", "equivalent_wavevectors": 6, "frequency_cm-1": 48, "speed_km_per_s": 5.6, "lifetime_ps": 46, "percent_of_heat": 3.5}, {"branch": 2, "at": "q = (1/9, 0, 0)", "equivalent_wavevectors": 6, "frequency_cm-1": 28, "speed_km_per_s": 3.4, "lifetime_ps": 100, "percent_of_heat": 2.9}, {"branch": 3, "at": "q = (0, 0, 1/13)", "equivalent_wavevectors": 2, "frequency_cm-1": 25, "speed_km_per_s": 4.0, "lifetime_ps": 280, "percent_of_heat": 2.7}, {"branch": 3, "at": "q = (1/9, 0, 1/13)", "equivalent_wavevectors": 12, "frequency_cm-1": 55, "speed_km_per_s": 5.3, "lifetime_ps": 23, "percent_of_heat": 2.4}, {"branch": 1, "at": "q = (1/9, 0, 1/13)", "equivalent_wavevectors": 12, "frequency_cm-1": 26, "speed_km_per_s": 2.7, "lifetime_ps": 69, "percent_of_heat": 1.9}, {"branch": 2, "at": "q = (1/9, 0, 1/13)", "equivalent_wavevectors": 12, "frequency_cm-1": 30, "speed_km_per_s": 3.3, "lifetime_ps": 43, "percent_of_heat": 1.7}, {"branch": 2, "at": "q = (1/3, −1/9, 1/13)", "equivalent_wavevectors": 12, "frequency_cm-1": 73, "speed_km_per_s": 2.8, "lifetime_ps": 61, "percent_of_heat": 1.3}, {"branch": 3, "at": "q = (1/9, 1/9, 0)", "equivalent_wavevectors": 6, "frequency_cm-1": 81, "speed_km_per_s": 5.3, "lifetime_ps": 28, "percent_of_heat": 1.3}], "heat_capacity_weighted_anharmonic_linewidth_percent_of_frequency": 0.63, "cubic_forces_at_classical_thermal_displacements_percent_of_harmonic": 13, "four_phonon_percent_of_heat_carrying_phonons_scattering": 5, "tunnelling_percent_of_conductivity": 1}, "ground_state": {"method": "r²SCAN+U", "program": "dft", "energy_above_hull_meV_per_atom": 99, "magnetic_order": "ferromagnetic"}, "notes_on_the_results": {"notes": ["In r²SCAN+U the crystal has no gap, or one of under 0.1 eV. Heat that electrons carry, which is most of a good metal's, is left out, and so is their scattering of phonons. In our test, InAs, InSb and black phosphorus, whose calculated gaps are under 0.1 eV, came within 13% of their measured conductivities. Cu, TiC and θ-TaN came within 15% of the lattice's part in published calculations that have that scattering, but W was 4 times as high. Al was about 2 to 3.5 times as high as published even without it. TiN, HfN, TaC and NbC, which were checked for their high values, were 4 to 9 times as high as published lattice parts.", "The conductivity would be 6% higher without four-phonon scattering, and unchanged in the relaxation-time approximation.", "Our own correction for the longest sound waves, which phono3py's mesh samples poorly, gives 7% of the conductivity.", "By the fitted force constants, the lowest optical mode at Γ is 168 cm⁻¹, moving the atoms mostly along c, with 94% of its kinetic energy on Pt; and the lowest mode of the waves that double the cell, at A, is 71 cm⁻¹, moving the atoms mostly perpendicular to c, with 84% of its kinetic energy on Pt and 16% on O. A mode can be low because its atoms are heavy, so these shares needn't show which atom is held most loosely.", "A separate calculation of its harmonic spectrum, by frozen waves, found no imaginary mode at its own wavevectors.", "The remaining notes are on the crystal's structure and ground state.", "The crystal comes out as a metal with its U, which suits insulators: a U favours moments, and an order of charges or orbitals that would open a gap can be missed.", "Spin–orbit coupling takes the ground state's density of states at the Fermi level from 0.19 to 0.28 per eV per atom."]}, "run_times": {"this_property": ["Drawing of randomly displaced supercells: 2 s on 4 vCPUs (AMD EPYC).", "r²SCAN+U single point, 104 runs (spin-polarised): from 26 s (27 atoms, 54 k-points) to 2.8 min (45 atoms, 36 k-points) on 16 vCPUs (AMD EPYC), summing to 1.7 h.", "phono3py and FourPhonon, phonon Boltzmann transport with three-phonon scattering and randomly sampled four-phonon processes, after a fit of force constants to given forces (9 atoms, 1,053 three-phonon q-points): 4.7 min on 16 vCPUs (AMD EPYC).", "Together these used 28 vCPU-hours."]}}